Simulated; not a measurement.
{"formula": "Sr2InBiAs", "space_group": "P2_1/m", "property": "orbital make-up of the electronic states", "method": {"name": "r²SCAN+rVV10, with Löwdin's projections of the states", "program": "our DFT code", "known_error": "In our tests on 61 crystals, our DFT code and VASP agreed within 0.05 eV on a centre and 1 point on a share nine times in ten, but another choice of orbitals often changes a share by 10 to 60% of itself, and typically moves a centre by 0.1 eV, or by 0.3 for an early metal's d and 0.7 for a metal's p."}, "notes": ["Our DFT code projects the states on free atoms' orbitals, made orthogonal by Löwdin's method, and our own script averages over energy, so counts and shares are approximate.", "A shell's centre is the mean energy of the middle 80% of its filled states, over all its element's atoms, and its marks are the means around their 10% and 90% points. Its count includes its share of the bonds, so a formally empty shell has one too.", "Energies are from the Fermi level, and states are counted down to −17 eV. A shell may have gaps between its marks, so its centre is a mean and needn't be a level. Weight in a distant band can pull a mark far out, and the centre too.", "Densities of states are of both spins, and are converged to about 5%, except beside narrow peaks and in dips. Those at the Fermi level are averaged over about 0.1 eV, so beside a steep edge they take in its tail.", "The rest of the states lies in shells that aren't named, such as most elements' outer s, or in no orbital, as between the atoms. Most metals' empty p shells aren't projected on, so their neighbours' counts and shares take in part of that weight.", "The empty d shell of Sr is projected on for the shares, and not for the counts.", "The d shell of Sr is wide enough to take in part of the neighbours' states, so its weight at the Fermi level can be too high.", "These states are calculated without spin–orbit coupling, which would split Bi 6p and In 5p."], "structure": {"cell": {"a": 8.59, "b": 4.633, "c": 8.814, "beta": 116.69}, "sites": [["Sr", "2e", 0.0462, 0.25, 0.34], ["Sr", "2e", 0.5788, 0.25, 0.7117], ["In", "2e", 0.608, 0.25, 0.0944], ["Bi", "2e", 0.1433, 0.25, 0.9849], ["As", "2e", 0.7138, 0.25, 0.4318]], "relaxed_in": "r²SCAN+rVV10", "starting_structure": "a calculated one from the Alexandria database"}, "values": {"filled_shells": {"In 5s": {"electrons_per_atom": 1.3, "centre_eV": -5.61, "lower_mark_eV": -8.7, "upper_mark_eV": -1.7}, "In 5p": {"electrons_per_atom": 2.1, "centre_eV": null, "lower_mark_eV": null, "upper_mark_eV": -0.8}, "Bi 6s": {"electrons_per_atom": 1.8, "centre_eV": -10.78, "lower_mark_eV": -11.6, "upper_mark_eV": -7.5}, "Bi 6p": {"electrons_per_atom": 3.9, "centre_eV": -2.19, "lower_mark_eV": -4.2, "upper_mark_eV": -0.8}, "As 4s": {"electrons_per_atom": 1.7, "centre_eV": -10.7, "lower_mark_eV": -10.9, "upper_mark_eV": -9.0}, "As 4p": {"electrons_per_atom": 4.6, "centre_eV": -2.43, "lower_mark_eV": -3.9, "upper_mark_eV": -1.6}}, "states_at_the_fermi_level_per_eV_per_atom": 0.19, "mean_states_per_eV_per_atom_in_ranges_from_the_fermi_level": {"−1.5 to 0 eV": 0.27, "−0.3 to 0 eV": 0.21, "0 to 0.3 eV": 0.19, "0 to 1.5 eV": 0.41}, "shares_at_the_fermi_level_percent": {"Bi 6p": 35, "Sr 4d": 24, "In 5p": 22, "In 5s": 8, "As 4p": 4, "Bi 6s": 3, "the rest": 4}, "states_at_the_fermi_level_per_eV_per_atom_of_its_element": {"Sr 4d": 0.11, "In 5s": 0.075, "In 5p": 0.2, "Bi 6s": 0.027, "Bi 6p": 0.33, "As 4s": 0.004, "As 4p": 0.039}}, "ground_state": {"method": "r²SCAN+rVV10", "program": "our DFT code", "energy_above_hull_meV_per_atom": 46, "magnetic_order": "none"}, "notes_on_the_results": {"notes": ["Part of In 5p lies far down, among the s bands, which pull its lower mark down to −9.7 eV, and can pull its centre too, which comes out at −3.41 eV, so neither is given as a value.", "Within 1.5 eV of the Fermi level the density of states, per eV and atom and averaged over about 0.1 eV, is highest (0.79) at +1.15 eV. Within 1.5 eV of the Fermi level it is lowest (0.15) at −0.55 eV."]}, "run_times": {"this_property": ["Our DFT code, r²SCAN+rVV10 single point with density of states, 2 runs (10 atoms, 200 k-points, 1,134-point k-mesh for the density of states): 58 to 70 s each on 16 vCPUs (AMD EPYC).", "Of these, the runs added for the analysis of the shells (methods run: r²SCAN+rVV10) used 19 vCPU-minutes.", "Of these, the runs added for the analysis of the Fermi level (methods run: r²SCAN+rVV10) used 15 vCPU-minutes.", "A calculation may also rest on runs that weren't added for it."]}}